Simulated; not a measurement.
{"formula": "Zr3Co2Al5", "space_group": "P4/mbm", "property": "plasma frequency and Fermi velocity", "method": {"name": "r²SCAN", "program": "The DFT code and BoltzTraP2 26.3.1", "known_error": "In our tests on 28 metals, its plasma frequencies missed the measured ones by 13% in the median and were mostly too high, most of all in the magnets Fe and FeSn, at 1.7 and 2.6 times the measured."}, "notes": ["BoltzTraP2 interpolated the bands from 283 irreducible k-points. The sums over the Fermi surface are at 300 K, without spin–orbit coupling. The plasma frequency is Drude's, unscreened. All electrons are taken to have one mean free path λ, which isn't calculated. Correlations that make electrons heavier are left out.", "These are the figures of the magnetic order that is given, and can change much with that order.", "The remaining notes are on the crystal's structure and ground state.", "r²SCAN puts the magnetic metals Cr, Fe and Co too low in energy beside many of their compounds, so one that has been made can seem unstable, most of all where that element is among its competing phases."], "caution": "The crystal's structure or ground state is in some doubt; see the notes after the results.", "structure": {"cell": {"a": 8.964, "c": 4.02}, "sites": [["Zr", "2a", 0, 0, 0], ["Zr", "4g", 0.1751, 0.6751, 0], ["Co", "4g", 0.3789, 0.8789, 0], ["Al", "2c", 0, 0.5, 0.5], ["Al", "8j", 0.0673, 0.2176, 0.5]], "relaxed_in": "r²SCAN", "starting_structure": "a guess, made by putting other elements into another crystal's structure, and relaxing or resizing it with learned potentials"}, "values": {"plasma_frequency_eV": 2.18, "rms_fermi_velocity_1e5_m_per_s": 2.49, "resistivity_times_mean_free_path_1e-16_ohm_m2": 28.2, "lowest_plasma_frequency_eV": 1.83, "highest_plasma_frequency_eV": 2.74, "resistivity_times_mean_free_path_along_best_axis_1e-16_ohm_m2": 19.1, "resistivity_times_mean_free_path_along_worst_axis_1e-16_ohm_m2": 36.9}, "ground_state": {"method": "r²SCAN", "program": "dft", "energy_above_hull_meV_per_atom": 10, "magnetic_order": "antiferromagnetic", "kind_of_order_is_decided_in_this_method": false}, "notes_on_the_results": {"notes": ["The plasma frequency is 1.83 eV in the ab plane and 2.74 along c, with a root mean square of 2.18. On their own k-mesh, these sums have 0.47 states per eV and atom at the Fermi level.", "The resistivity times λ is 36.9 × 10⁻¹⁶ Ω m² in the ab plane and 19.1 along c, with a harmonic mean of 28.2.", "The remaining notes are on the crystal's structure and ground state.", "The magnetic order is undecided, since the lowest states are too close to rank with confidence. DFT often gives a metal weak moments that the real one lacks, so this one's may not be real."]}, "run_times": {"this_property": ["r²SCAN single point with band energies, 5 runs (20 atoms, 256 k-points, spin-polarised): from 47 s (bands at 47 k-points) to 91 s (bands at 320 k-points) on 16 vCPUs (AMD EPYC), summing to 5.4 min.", "BoltzTraP2, band interpolation and Boltzmann transport, 3 runs (20 atoms): from 4 s (14 bands, 47 irreducible k-points) to 6 s (18 bands, 283 irreducible k-points) on 4 vCPUs (AMD EPYC), summing to 15 s.", "Together these used 87 vCPU-minutes."]}}